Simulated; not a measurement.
{"formula": "ZrCo6Ge6", "space_group": "Immm", "property": "Bader charges", "method": {"name": "r²SCAN, with Bader's analysis of the density", "program": "our DFT code", "known_error": "In our tests on over 100 crystals, our DFT code's and VASP's mean charges of an element differed by 0.01 e in the median, and by about 0.3 e at most, in perchlorates, where our DFT code's match a calculation with all the electrons."}, "notes": ["Sites are numbered by element in the order of the structure's list, and are given only where an element's atoms differ by 0.05 e or more.", "A Bader charge is not an oxidation state: in a salt it's usually smaller, and in an alloy it also counts how the atoms share the space.", "Our own script averages the atoms' charges, and gives any maximum of the density on a bond between two like atoms of a non-metal or metalloid to those atoms.", "Electrons between the atoms, as in an electride, count as an atom's unless the density has a maximum there.", "The remaining notes are on the crystal's structure and ground state.", "r²SCAN puts the magnetic metals Cr, Fe and Co too low in energy beside many of their compounds, so one that has been made can seem unstable, most of all where that element is among its competing phases."], "structure": {"cell": {"a": 5.035, "b": 7.674, "c": 8.684}, "sites": [["Zr", "2a", 0, 0, 0], ["Co", "4h", 0, 0.2461, 0.5], ["Co", "8k", 0.25, 0.25, 0.25], ["Ge", "4g", 0, 0.3411, 0], ["Ge", "4i", 0, 0, 0.3332], ["Ge", "4j", 0.5, 0, 0.1644]], "relaxed_in": "r²SCAN", "starting_structure": "a calculated one from the Alexandria database"}, "values": {"mean_charges_e": {"Zr": 1.58, "Co": -0.18, "Ge": -0.08}, "charges_of_unlike_sites_e": {"Ge1": -0.08, "Ge2": 0.01, "Ge3": -0.18}, "mean_basin_volumes_Å3": {"Zr": 13.2, "Co": 11.3, "Ge": 14.5}}, "ground_state": {"method": "r²SCAN", "program": "our DFT code", "energy_above_hull_meV_per_atom": 63, "magnetic_order": "none"}, "run_times": {"this_property": ["Our DFT code, r²SCAN single point with Bader charges (13 atoms, 600 k-points): 19 s on 16 vCPUs (AMD EPYC)."]}}